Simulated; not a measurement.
{"formula": "Ag2CO2Br2", "space_group": "C2/m", "property": "refractive index and optical absorption", "method": {"name": "r²SCAN+rVV10 by independent particles, moved to HSE06's gap, without excitons, local fields, phonons or spin–orbit coupling", "program": "dft", "known_error": "In our tests on 54 crystals with direct gaps over 1.2 eV, it missed the refractive index measured below the gap by 3% on average, while Abbe numbers were about a quarter too high, and absorption near the edge was often only half the measured."}, "notes": ["Local fields would lower the index and the absorption most for light polarised perpendicular to its layers. In our tests on four layered semiconductors, that index less the one within the layers was 0.2 to 0.6 too high, so a large birefringence may be half the real one, and a small one many times too small or of the wrong sign.", "The onsets share the error of HSE06's gap. In our tests on 80 compounds of Cu or Ag, HSE06 missed the measured gap by 0.35 eV on average, and was usually too narrow.", "The remaining notes are on the crystal's structure and ground state.", "r²SCAN+rVV10 puts Cu's and Ag's filled d levels too high, so such a compound's gap is typically 0.8 to 1.5 eV too narrow, and can close."], "caution": "Some of these results are doubtful; see the notes after them.", "structure": {"cell": {"a": 7.891, "b": 4.152, "c": 9.484, "beta": 99.16}, "sites": [["Ag", "4i", 0.3252, 0, 0.4069], ["C", "2a", 0, 0, 0], ["O", "4i", 0.1245, 0, 0.9492], ["Br", "4i", 0.3801, 0, 0.7032]], "relaxed_in": "r²SCAN+rVV10", "starting_structure": "a calculated one from the Alexandria database"}, "values": {"refractive_index_at_long_wavelengths": 1.88, "electronic_permittivity": 3.52, "refractive_index_at_589_nm": 1.93, "refractive_index_at_589_nm_by_polarisation": {"along b": 1.87, "at 32° from c": 1.9, "at 23° from a": 2.02}, "birefringence_at_long_wavelengths": 0.137, "birefringence_at_589_nm": 0.144, "abbe_number": 18, "onset_of_direct_absorption_at_1_per_μm_eV": 3.04, "onset_above_band_gap_eV": 0.03, "onset_of_direct_absorption_at_10_per_μm_eV": 5.05, "direct_absorption_at_589_nm_per_μm": 0, "efficiency_of_an_ideal_solar_cell_0.5_μm_thick_by_direct_absorption_percent": 4.0}, "ground_state": {"method": "r²SCAN+rVV10", "program": "dft", "energy_above_hull_meV_per_atom": 70, "magnetic_order": "none"}, "notes_on_the_results": {"notes": ["Every transition is moved up by 0.93 eV, which makes the least direct gap 3.01 eV, as in HSE06. That is also its band gap.", "The transition across r²SCAN+rVV10's least direct gap, at Γ, is allowed: its Kane energy 2|p|²/m is 1.31 eV, as a mean over polarisations. That is summed over the 2 transitions within about 0.03 eV of the lowest.", "Some polarisation reaches 1 per μm at 3.02 eV, and at 3.15 eV all of them do, a spread of 0.13 eV. The first polarisation lies at 33° from a and the last at 38° from c, 86° apart.", "Up to 10 eV, the mean ε₂, smoothed by 0.1 eV, has peaks of 0.74 at 3.5 eV, 1.3 at 5.3 eV, 5.2 at 7.5 eV and 4.9 at 9.0 eV.", "Sunlight (AM1.5G) offers 1.8 mA/cm² above the band gap of 3.01 eV, of which a film 500 nm thick on a mirror, with no reflection at its front, absorbs 1.6. With only the radiative loss of a perfect absorber with that gap, a film's efficiency would be 4.0%.", "Spin–orbit coupling, which is left out, narrows the band gap by 0.09 eV, and may move the onsets by as much.", "The remaining notes are on the crystal's structure and ground state.", "The crystal's relaxation moved far from the starting structure."]}, "run_times": {"this_property": ["HSE06 single point with band energies (7 atoms, 81 k-points, bands at 6 k-points): 13 s on 16 vCPUs (AMD EPYC).", "r²SCAN+rVV10 single point with independent-particle optics (7 atoms, 120 k-points, 60-point k-mesh for the optics, 64 bands, k·p interpolation between the k-points): 30 s on 4 vCPUs (Intel Xeon).", "r²SCAN+rVV10 single point with independent-particle optics (7 atoms, 120 k-points, 1 k-point for the optics, 13 empty bands): 24 s on 4 vCPUs (Intel Xeon).", "Together these used 7.1 vCPU-minutes."]}}